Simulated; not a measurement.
{"material": "amorphous Zn₂₉In₂₇Ge₂₃Sn₂₁ oxide", "family": "amorphous oxide semiconductors", "design": {"base": "Sn", "second": "In", "second_percent": 27, "third": "Ge", "third_percent": 23, "fourth": "Zn", "fourth_percent": 29}, "nominal_atomic_percent": {"Ge": 8.93, "In": 10.49, "O": 61.17, "Sn": 8.16, "Zn": 11.26}, "method": "One cell of this glass, which learned potentials quenched from the melt and DFT then relaxed. One cell's values scatter about the glass's. Springs kept the hot anions from pairing. So fast a quench leaves more disorder than a real glass has, and the composition may really crystallise or unmix. VASP then calculated the cells in r²SCAN+rVV10 at one k-point, without spin. A cell counts as relaxed if no force is over 0.15 eV/Å. A learned potential proposes how the ions follow a strain or a field, and directions in which it slides are pinned. That can leave one cell's modulus a fifth too high. The moduli are Voigt's averages, an upper bound. Neighbours are counted within 1.32 times the cation's usual distance to its three nearest anions, and their means are over the cations. The mean bond length averages each kind of bond's median. The formation energy is from the elements' crystals and molecules, whose runs had their own cutoff and k-meshes, with no correction. The electrons' responses are plain r²SCAN's. The spectrum is of independent electrons on a finer mesh, with the empty bands raised by HSE06's shift. Tauc's line is fitted where α is 30,000 to 200,000 per cm, and no gap is given where it ends well below the cells' lowest transitions. The index is at 633 nm, from ε∞ in a finite field, with that spectrum's dispersion.", "check_against_measurements": {"summary": "Against measurements on dense films and bulk glasses of oxides and oxynitrides, this method's mean error, and its root-mean-square error in a change, were: density 1% low and 5% (45 cases); Young's modulus 18% low and 21% (29 cases); index 1% high and 3% (34 cases); dielectric constant κ 3% low and 37% (76 cases); Tauc gap 13% low and 23% (31 cases, and 1 with no value). Over amorphous materials of all sorts, they were 1% high and 2% for 50 bond lengths, and 1% high and 13% for 53 coordination numbers. No formation energy or thermal conductivity was compared.", "properties": {"density": {"bar": "met", "least_change_taken_as_resolved": "12%"}, "Young's modulus": {"bar": "missed, with an error in a change of 21% (23% among films), against a bar of 11% and 64% for predicting no change", "least_change_taken_as_resolved": "26%"}, "refractive index": {"bar": "missed, with an error in a change of 4.1% among films, against a bar of 3.5% and 19% for predicting no change", "least_change_taken_as_resolved": "7%"}, "dielectric constant κ": {"bar": "missed, with an error in a change of 37% (45% among films), against a bar of 15% and 90% for predicting no change", "least_change_taken_as_resolved": "57%"}, "mean bond length": {"bar": "missed, with an error in a change of 2.7% among films, against a bar of 2% and 22% for predicting no change", "least_change_taken_as_resolved": "4%"}, "mean coordination number": {"bar": "missed, with an error in a change of 13% (15% among films), against a bar of 10% and 69% for predicting no change", "least_change_taken_as_resolved": "17%"}}}, "atoms_in_the_cell": {"Ge": 9, "In": 10, "O": 60, "Sn": 8, "Zn": 11}, "density_g_per_cm3": 6.119, "youngs_modulus_gpa": 102.259, "mean_coordination": 5.0, "mean_bond_length_angstrom": 2.011, "formation_energy_ev_per_atom": -1.742, "bulk_modulus_gpa": 86.756, "shear_modulus_gpa": 39.223, "failures": [], "structure_from_the_learned_potential": {"cubic_cell_side_angstrom": 10.699, "positions_angstrom": {"Ge": [[6.352, 9.212, 7.523], [1.128, 3.248, 2.548], [4.509, 0.826, 8.576], [6.863, 4.145, 4.888], [10.483, 10.475, 1.681], [2.248, 8.11, 1.833], [4.764, 4.603, 9.672], [8.135, 6.206, 2.849], [2.098, 8.3, 5.215]], "In": [[1.953, 5.27, 10.553], [7.709, 9.485, 0.016], [8.316, 9.573, 3.874], [10.015, 1.806, 4.782], [8.644, 6.997, 6.02], [4.942, 2.188, 3.52], [1.95, 8.224, 8.747], [1.42, 1.054, 7.065], [4.722, 6.52, 6.672], [2.107, 1.935, 10.569]], "O": [[6.601, 6.184, 2.05], [8.228, 3.262, 5.882], [3.736, 6.983, 2.551], [1.867, 9.993, 5.445], [10.013, 0.869, 6.656], [6.923, 3.478, 3.232], [1.437, 1.901, 5.042], [3.851, 7.983, 5.221], [6.657, 8.445, 9.083], [7.513, 10.422, 7.029], [2.325, 1.94, 2.308], [3.39, 1.628, 7.454], [5.847, 1.155, 2.032], [0.867, 3.709, 0.812], [8.351, 2.435, 0.75], [7.882, 5.65, 4.524], [5.768, 2.707, 5.49], [0.564, 8.96, 1.278], [2.931, 8.312, 0.048], [9.013, 7.703, 3.07], [9.167, 4.885, 9.627], [4.826, 10.077, 7.612], [3.955, 7.61, 8.329], [1.47, 7.604, 6.676], [1.664, 4.683, 3.422], [10.398, 5.957, 5.423], [8.498, 2.292, 8.629], [0.242, 3.865, 7.128], [1.267, 6.599, 1.332], [5.862, 3.62, 10.693], [6.351, 8.962, 3.754], [1.46, 7.66, 3.698], [1.342, 6.155, 8.776], [10.207, 2.911, 3.055], [6.434, 7.811, 6.476], [4.715, 4.739, 7.901], [2.902, 5.377, 5.822], [4.038, 0.62, 4.465], [3.207, 3.633, 9.903], [0.136, 0.081, 3.376], [9.324, 8.925, 5.59], [8.707, 10.288, 1.764], [2.97, 9.667, 2.505], [6.157, 6.044, 9.7], [0.289, 1.008, 0.604], [0.87, 9.849, 8.138], [3.996, 5.835, 0.039], [6.359, 0.308, 10.163], [3.681, 0.562, 10.122], [4.244, 3.988, 2.729], [5.728, 2.106, 8.371], [7.866, 5.51, 7.396], [5.372, 5.297, 4.996], [9.215, 7.747, 7.974], [8.548, 7.558, 0.166], [9.107, 10.276, 9.37], [9.506, 5.414, 2.077], [8.106, 0.946, 4.266], [0.931, 1.962, 8.895], [5.654, 8.773, 0.842]], "Sn": [[9.589, 9.734, 7.473], [2.139, 0.428, 3.785], [9.081, 3.943, 7.728], [1.123, 5.603, 6.79], [4.838, 7.603, 10.127], [3.528, 5.452, 3.864], [8.054, 6.573, 9.201], [7.03, 2.138, 9.98]], "Zn": [[0.238, 6.075, 3.566], [4.517, 3.111, 6.939], [10.04, 1.213, 9.539], [7.73, 1.686, 2.438], [4.782, 9.585, 4.542], [4.897, 10.636, 0.916], [5.52, 7.773, 2.536], [7.316, 1.441, 6.132], [9.513, 3.978, 0.694], [5.891, 4.419, 1.763], [10.128, 7.344, 1.179]]}}, "structure_relaxed_by_dft": {"cubic_cell_side_angstrom": 10.633, "positions_angstrom": {"Ge": [[6.326, 9.125, 7.478], [1.128, 3.239, 2.543], [4.542, 0.75, 8.575], [6.844, 4.109, 4.825], [10.42, 10.398, 1.678], [2.238, 8.078, 1.832], [4.745, 4.538, 9.59], [8.082, 6.192, 2.803], [2.108, 8.289, 5.196]], "In": [[1.945, 5.224, 10.489], [7.568, 9.433, 0.059], [8.319, 9.535, 3.906], [9.912, 1.881, 4.782], [8.61, 6.946, 5.981], [4.977, 2.169, 3.411], [1.96, 8.195, 8.714], [1.387, 1.107, 7.055], [4.709, 6.462, 6.631], [2.078, 1.916, 10.468]], "O": [[6.516, 6.215, 2.063], [8.23, 3.236, 5.808], [3.706, 6.981, 2.56], [1.926, 9.988, 5.445], [9.947, 0.872, 6.619], [6.895, 3.445, 3.151], [1.411, 1.951, 5.002], [3.859, 7.948, 5.213], [6.608, 8.354, 9.039], [7.487, 10.337, 6.989], [2.339, 1.941, 2.294], [3.357, 1.564, 7.468], [5.797, 1.111, 1.871], [0.87, 3.683, 0.806], [8.332, 2.311, 0.67], [7.861, 5.604, 4.476], [5.746, 2.701, 5.434], [0.571, 8.899, 1.225], [2.937, 8.243, 0.066], [8.993, 7.667, 3.075], [9.147, 4.827, 9.572], [4.804, 10.006, 7.44], [3.956, 7.555, 8.304], [1.48, 7.578, 6.648], [1.653, 4.683, 3.411], [10.371, 5.953, 5.363], [8.385, 2.245, 8.517], [0.26, 3.819, 7.003], [1.258, 6.544, 1.345], [5.835, 3.562, 10.626], [6.32, 9.009, 3.834], [1.446, 7.73, 3.652], [1.325, 6.118, 8.728], [10.121, 2.887, 2.992], [6.441, 7.719, 6.43], [4.694, 4.696, 7.821], [2.904, 5.337, 5.78], [4.048, 0.672, 4.427], [3.188, 3.587, 9.802], [0.146, 0.055, 3.377], [9.331, 8.864, 5.591], [8.634, 10.225, 1.771], [2.979, 9.703, 2.384], [6.141, 5.955, 9.657], [0.299, 1.018, 0.634], [0.869, 9.818, 8.131], [3.993, 5.75, 0.087], [6.164, 0.248, 9.894], [3.576, 0.481, 10.061], [4.208, 3.96, 2.662], [5.678, 2.114, 8.267], [7.829, 5.442, 7.346], [5.359, 5.278, 4.916], [9.186, 7.677, 7.953], [8.455, 7.5, 0.191], [8.999, 10.207, 9.371], [9.428, 5.379, 2.016], [8.04, 0.957, 4.246], [0.826, 2.03, 8.856], [5.613, 8.725, 0.883]], "Sn": [[9.54, 9.682, 7.472], [2.144, 0.473, 3.776], [9.06, 3.885, 7.686], [1.133, 5.575, 6.737], [4.83, 7.513, 10.11], [3.532, 5.405, 3.826], [8.018, 6.505, 9.148], [6.941, 2.064, 9.894]], "Zn": [[0.236, 6.108, 3.49], [4.45, 3.043, 6.872], [9.901, 1.239, 9.568], [7.701, 1.602, 2.385], [4.812, 9.613, 4.792], [4.571, 10.461, 1.077], [5.471, 7.815, 2.652], [7.246, 1.449, 6.158], [9.454, 3.897, 0.705], [5.846, 4.451, 1.709], [10.087, 7.273, 1.075]]}}, "run_times": ["melt and quench on the learned potential PET-MAD-S 1.6 (with VASP's single points, to correct its pressure), 6 runs (98 to 100 atoms): 2,947 to 5,592 s each on 16 vCPUs (AMD EPYC, Intel Xeon).", "r²SCAN+rVV10 relaxation in VASP, 6 runs (98 to 100 atoms): 819 to 4,346 s each on 16 vCPUs (AMD EPYC, Intel Xeon).", "r²SCAN response to a field in VASP, 4 runs (98 to 100 atoms): 1,565 to 2,785 s each on 16 vCPUs (AMD EPYC, Intel Xeon).", "r²SCAN+rVV10 force constants in VASP, 4 runs (98 to 100 atoms): 1,558 to 1,836 s each on 16 vCPUs (AMD EPYC, Intel Xeon).", "r²SCAN+rVV10 elastic constants in VASP, 6 runs (98 to 100 atoms): 1,928 to 3,567 s each on 16 vCPUs (AMD EPYC, Intel Xeon).", "HSE06 levels in VASP, 4 runs (98 to 100 atoms): 349 to 485 s each on 16 vCPUs (AMD EPYC).", "r²SCAN optical spectrum in VASP, 4 runs (98 to 100 atoms): 1,545 to 2,353 s each on 16 vCPUs (AMD EPYC, Intel Xeon)."]}